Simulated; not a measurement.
{"formula": "LaYS2", "space_group": "R3m", "property": "plasma frequency and Fermi velocity", "method": {"name": "r²SCAN", "program": "The DFT code and BoltzTraP2 26.3.1", "known_error": "In our tests on 28 metals, its plasma frequencies missed the measured ones by 13% in the median and were mostly too high, most of all in the magnets Fe and FeSn, at 1.7 and 2.6 times the measured."}, "notes": ["BoltzTraP2 interpolated the bands from 266 irreducible k-points. The sums over the Fermi surface are at 300 K, without spin–orbit coupling. The plasma frequency is Drude's, unscreened. All electrons are taken to have one mean free path λ, which isn't calculated. Correlations that make electrons heavier are left out."], "values": {"plasma_frequency_eV": 2.23, "rms_fermi_velocity_1e5_m_per_s": 4.47, "resistivity_times_mean_free_path_1e-16_ohm_m2": 45.5, "lowest_plasma_frequency_eV": 1.71, "highest_plasma_frequency_eV": 2.45, "resistivity_times_mean_free_path_along_best_axis_1e-16_ohm_m2": 38.9, "resistivity_times_mean_free_path_along_worst_axis_1e-16_ohm_m2": 68.6}, "structure": {"cell": {"a": 3.953, "c": 20.988}, "sites": [["La", "3a", 0, 0, 0], ["Y", "3a", 0, 0, 0.1773], ["S", "3a", 0, 0, 0.5805], ["S", "3a", 0, 0, 0.7632]], "relaxed_in": "r²SCAN", "starting_structure": "a calculated one from the Alexandria database"}, "ground_state": {"method": "r²SCAN", "program": "dft", "energy_above_hull_meV_per_atom": 58, "magnetic_order": "none"}, "notes_on_the_results": {"notes": ["The plasma frequency is 2.45 eV in the ab plane and 1.71 along c, with a root mean square of 2.23. On their own k-mesh, these sums have 0.23 states per eV and atom at the Fermi level.", "The resistivity times λ is 38.9 × 10⁻¹⁶ Ω m² in the ab plane and 68.6 along c, with a harmonic mean of 45.5.", "The remaining notes are on the crystal's structure and ground state.", "The crystal lies 58 meV per atom above another structure of this formula, one built by analogy with a form of LaTmS₂, in space group R-3m."]}, "run_times": {"this_property": ["r²SCAN single point with band energies, 3 runs (4 atoms, 500 k-points): from 18 s (bands at 98 k-points) to 29 s (bands at 320 k-points) on 4 vCPUs (Intel Xeon), summing to 68 s.", "BoltzTraP2, band interpolation and Boltzmann transport, 2 runs (4 atoms, 3 bands): 4 s (98 irreducible k-points) and 5 s (266 irreducible k-points) on 4 vCPUs (AMD EPYC).", "Together these used 5.1 vCPU-minutes."]}}